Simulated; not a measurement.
{"title": "On fluorinated monoclinic HfO₂(-111), with 18.3 F per nm², one Hf atom takes 1 NMe₃", "sort": "ligand addition", "process": "A model of a step in thermal atomic layer etching. Materials and reagents are varied systematically, so this pair needn't be a known or workable etch.", "surface": "fluorinated monoclinic HfO₂(-111), with 18.3 F per nm². The reacting atom is one of the top Hf atoms, chosen for its bonds to F. As prepared it has 5 F and 3 O as neighbours, of which 1 F is terminal. But the starting surface here is a rebuilt form that a search found, 1.19 eV below the prepared one in r²SCAN+rVV10, in which the Hf atom has already come out onto the surface, 6.3 Å from its site, and has 6 F as neighbours. An O and an F have also traded sites 8 Å from that atom, which gives 0.2 eV of that gain.", "notation": "Each energy is that of its equation's right side less the left, so it's negative where energy is released. What isn't in square brackets is a gas. NMe₃ is trimethylamine.", "series": [{"series": "On fluorides and fluorinated surfaces, a metal atom takes 1 NMe₃", "what_changes": "the surface", "here": "fluorinated monoclinic HfO₂(-111), with 18.3 F per nm²"}, {"series": "On fluorinated monoclinic HfO₂(-111), with 18.3 F per nm², one Hf atom takes 1 of a neutral base", "what_changes": "the ligand", "here": "NMe₃"}, {"series": "On fluorinated monoclinic HfO₂(-111), with 18.3 F per nm², one Hf atom takes one NMe₃ after another", "what_changes": "their number", "here": 1}], "method": {"slab": "The slab was cut from the bulk crystal, with 3 trilayers, of which the lowest is held. Some of the top layer's O were each exchanged for two F, at places that were sought with the learned potential PET-MAD and ranked in r²SCAN+rVV10. That layer is an oxyfluoride, with about a quarter of the F below the surface. Its back has the same ending, which is held too. For this record DFT relaxed all but the 48 held atoms of the slab's 132 (Hf₃₆O₄₈F₄₈), in a periodic cell of 11.87 by 12.09 Å at 114° (1.31 nm²) that is 30 Å high.", "dft": "Plane-wave PAW DFT in our DFT code, with a cutoff of 570 eV (around which the plane waves fade out), the Γ point alone, Gaussian smearing of 0.02 eV and a dipole correction. Each gas is one molecule in a box, at the same cutoff. Structures were converged on r²SCAN+rVV10's own forces, to 0.03 eV/Å unless a doubt says otherwise, by our optimiser, in which a learned potential only chooses the next point. Each energy is then a single point with a search for lower electronic states, magnetic ones included. The values in HSE06-D3(BJ), rev-vdW-DF2, RPBE and ωB97M-V are such single points on r²SCAN+rVV10's structures, and not those methods' own minima or saddles. RPBE has no dispersion term, so can put a state that dispersion binds, as it does a large adsorbed molecule, far too high.", "search": "Each changed surface was searched with the potential PET-MAD-S 1.6, learned from r²SCAN without spin, with D3(BJ) added, in 672 to 864 relaxations from random starts, short hot dynamics, ligands placed anew and hops of anions. Only forms in which every ligand is whole and bonded to the reacting atom, and no other metal atom has moved by over 1.6 Å, were counted. Those counts include a deeper search, from new starts and with more moves of anions, for the starting surface, the surface with 1 NMe₃ on its Hf atom and the surface without its Hf atom and 4 F. The prepared surface stays the start unless DFT puts another form over 0.1 eV lower. A further search began from a form of the state before that DFT had relaxed. More starts were then made from these states' forms and their relatives' (with other ligands, or more or fewer, on this slab or a like one), and most were first relaxed and ranked with a second learned potential. Such a start led DFT to the given form of [the starting surface] and [the surface without its Hf atom and 4 F]. This record's counts and times leave out that ranking, and the starts that weren't kept. Molecules' shapes and spins were searched with the learned potential OrbMol-v2. DFT relaxed the lowest one or few of each, and its own lowest is given. A lower form may exist."}, "known_errors": ["This sort of step hasn't been checked against measurements on surfaces.", "A search with twice the effort and another seed led DFT to a form of one of the changed surfaces over 0.1 eV lower in 11 of 46 repeated cases (by up to 1.33 eV). Those repeats were made without any deeper search. On halides, slabs with 1.5 to 2.1 times the atoms changed 12 cases' energies by 0.076 eV on average (2.1% of their mean size), and by at most 0.22. VASP, on the same structures and where it found the same total moments, changed 26 cases' energies by 0.035 eV on average (1.3% of their mean size), and by at most 0.18. A finer k-mesh changed 24 cases' energies by 0.007 eV on average (0.2% of their mean size), and by at most 0.08.", "With two or more ligands on the atom, one search alone can miss a far lower form. ", "Molecules and crystals passed our check of the changes between like cases, against measured or tabulated enthalpies, which include the vibrations that these energies lack. r²SCAN+rVV10's mean errors, with their shares of the enthalpies' mean size, were 0.17 eV (5%) for 19 sublimations of halides, 0.10 eV (9%) for 13 gaseous dimers and adducts, 0.31 eV (33%) for 9 gas reactions that each exchange two to four F for Cl (half of it from InF₃ alone) and 0.33 eV (35%) for 4 reactions that form gaseous acetylacetonates. In the first two groups its values mostly lie above the enthalpies. On r²SCAN+rVV10's structures the four shares were 4, 8, 50 and 52% in HSE06-D3(BJ); 11, 10, 39 and 46% in rev-vdW-DF2; 43, 42, 41 and 53% in RPBE; 4, 5, 35 and 24% in ωB97M-V.", "Energies are electronic ones, extrapolated to no smearing, with no zero-point, thermal or entropy terms and no spin–orbit coupling. They hold for this slab and coverage, and the slab's size wasn't varied for this case.", "These are differences between minima. No barrier was calculated, nor any decomposition of the ligands, and each gas is the one written molecule, though some would condense or form larger ones."], "values": [{"quantity": "energy to take up the last ligand", "definition": "[the starting surface] + NMe₃ → [the surface with 1 NMe₃ on its Hf atom]", "eV": {"r²SCAN+rVV10": -1.77, "HSE06-D3(BJ)": -1.59, "rev-vdW-DF2": -1.36, "RPBE": 0.06, "ωB97M-V": -1.79}, "agreement": "The 4 methods with dispersion agree on the sign, and span 0.43 eV, or 24% of r²SCAN+rVV10's value. RPBE, without dispersion, has the opposite sign to r²SCAN+rVV10."}, {"quantity": "energy for the atom to leave with its ligands", "definition": "[the surface with 1 NMe₃ on its Hf atom] → [the surface without its Hf atom and 4 F] + HfF₄(NMe₃)", "eV": {"r²SCAN+rVV10": 3.24, "HSE06-D3(BJ)": 3.02, "rev-vdW-DF2": 2.44, "RPBE": 0.34, "ωB97M-V": 3.36}, "agreement": "The 4 methods with dispersion agree on the sign, and span 0.92 eV, or 28% of r²SCAN+rVV10's value. RPBE, without dispersion, has the same sign as r²SCAN+rVV10."}, {"quantity": "energy for the atom to leave as its plain halide", "definition": "[the starting surface] → [the surface without its Hf atom and 4 F] + HfF₄", "eV": {"r²SCAN+rVV10": 2.78, "HSE06-D3(BJ)": 2.59, "rev-vdW-DF2": 2.19, "RPBE": 1.03, "ωB97M-V": 2.87}, "agreement": "The 4 methods with dispersion agree on the sign, and span 0.68 eV, or 24% of r²SCAN+rVV10's value. RPBE, without dispersion, has the same sign as r²SCAN+rVV10."}, {"quantity": "energy of the whole removal from this site", "definition": "[the starting surface] + NMe₃ → [the surface without its Hf atom and 4 F] + HfF₄(NMe₃)", "eV": {"r²SCAN+rVV10": 1.48, "HSE06-D3(BJ)": 1.42, "rev-vdW-DF2": 1.08, "RPBE": 0.4, "ωB97M-V": 1.57}, "agreement": "The 4 methods with dispersion agree on the sign, and span 0.49 eV, or 33% of r²SCAN+rVV10's value. RPBE, without dispersion, has the same sign as r²SCAN+rVV10."}], "notes": ["With 1 NMe₃, 1 of the surface's own O has changed site. That state's energy includes this, on which the methods can differ much."], "states": {"about": "All of these are r²SCAN+rVV10's, unless a key names another method. An atom's number is its place in the cell, and a bonded neighbour is any atom within about 1.3 times the sum of the covalent radii. A slab's gap and edges are those of the whole thin slab at its k-points, surface states and underside included, so they aren't the material's own. Where a molecule has no bound empty level, its LUMO is a state of its box. The dipole is the whole cell's, and is positive where its positive end is on top. Numbers differ from state to state. Positions are those of the reacting atom, its ligands and their bonded neighbours, or of the atoms around a vacancy, with the vacuum along +z.", "each": [{"state": "the starting surface", "formula": "Hf₃₆O₄₈F₄₈", "other_starts_relaxed_by_dft_lie_higher_by_eV": [0.22, 0.35, 0.62, 0.67, 0.68, 0.76, 0.77, 0.9, 1.19], "bonded_neighbours_Å": {"Hf112": "F127 1.88, F131 1.89, F95 1.89, F125 2.19, F130 2.20, F128 2.22"}, "bonds_that_tie_it_to_the_surface_Å": {"Hf112": [2.19, 2.2, 2.22]}, "bader_charges_e": {"Hf112": 2.85}, "gap_eV": {"r²SCAN+rVV10": 5.09, "HSE06-D3(BJ)": 6.27}, "band_edges_from_the_vacuum_eV": {"r²SCAN+rVV10": {"highest_filled": -9.91, "lowest_empty": -4.83}, "HSE06-D3(BJ)": {"highest_filled": -10.78, "lowest_empty": -4.51}}, "dipole_e_Å": -0.24, "positions_Å": "F95 0.26 -3.77 18.75; Hf112 -0.50 -2.18 18.07; F125 -1.22 -0.74 16.59; F127 -1.98 -1.86 19.19; F128 0.85 -2.43 16.33; F130 -1.84 -3.41 16.84; F131 0.70 -0.86 18.68"}, {"state": "the surface with 1 NMe₃ on its Hf atom", "formula": "Hf₃₆C₃H₉NO₄₈F₄₈", "other_starts_relaxed_by_dft_lie_higher_by_eV": [0.31, 0.32, 0.74, 1.04, 1.74, 1.74, 1.78, 1.8], "bonded_neighbours_Å": {"Hf112": "F116 1.89, F122 1.89, F130 2.06, F121 2.11, F117 2.13, N133 2.29"}, "bonds_that_tie_it_to_the_surface_Å": {"Hf112": [2.06, 2.11, 2.13]}, "ligands'_bonds_to_metal_atoms_Å": ["NMe₃: N133–Hf112 2.29"], "rise_from_its_starting_place_Å": -0.11, "bader_charges_e": {"Hf112": 2.84, "N133": -1.14, "sum over the ligands": 0.17}, "gap_eV": {"r²SCAN+rVV10": 5.08, "HSE06-D3(BJ)": 6.27}, "band_edges_from_the_vacuum_eV": {"r²SCAN+rVV10": {"highest_filled": -7.93, "lowest_empty": -2.85}, "HSE06-D3(BJ)": {"highest_filled": -8.79, "lowest_empty": -2.52}}, "dipole_e_Å": 1.22, "positions_Å": "Hf112 -0.52 -2.13 17.96; F116 0.19 -3.56 18.97; F117 -1.09 -0.63 16.55; F121 0.89 -2.39 16.42; F122 -1.91 -1.49 19.07; F130 -1.80 -3.34 16.90; N133 0.90 -0.76 19.14; C134 0.76 0.65 18.71; C135 0.54 -0.87 20.58; C136 2.31 -1.20 18.98; H137 -0.28 0.97 18.82; H138 1.07 0.76 17.67; H139 1.40 1.29 19.33; H140 1.24 -0.26 21.16; H141 0.60 -1.91 20.89; H142 -0.47 -0.50 20.73; H143 2.96 -0.56 19.59; H144 2.62 -1.10 17.94; H145 2.40 -2.24 19.30"}, {"state": "NMe₃", "formula": "C₃H₉N", "bader_charges_e": {"N1": -1.03}}, {"state": "the surface without its Hf atom and 4 F", "formula": "Hf₃₅O₄₈F₄₄", "other_starts_relaxed_by_dft_lie_higher_by_eV": [0.29, 0.32, 0.35, 0.35, 0.69, 0.93, 1.0, 1.0, 1.02, 1.18], "bonded_neighbours_Å": {"F124": "Hf105 1.89", "F126": "Hf111 1.89", "F121": "Hf103 1.89", "Hf105": "F124 1.89, F100 2.22, O93 2.11, O110 2.14, O88 2.18, O86 2.21, O80 2.23", "F123": "Hf106 1.90", "Hf112": "F127 1.87, F116 2.10, F99 2.22, F113 2.43, O85 2.05, O110 2.12, O88 2.14", "Hf106": "F123 1.90, F119 2.18, O89 2.10, O108 2.12, O85 2.14, O91 2.23, O79 2.27"}, "gap_eV": {"r²SCAN+rVV10": 5.04, "HSE06-D3(BJ)": 6.23}, "dipole_e_Å": -0.01, "positions_Å": "Hf105 -3.50 9.35 14.50; Hf106 2.61 13.06 14.53; Hf112 -0.61 10.79 15.18; F121 -6.46 10.78 16.63; F123 2.82 12.85 16.41; F124 -3.72 9.42 16.38; F126 -7.11 7.24 16.94"}, {"state": "HfF₄(NMe₃)", "formula": "HfC₃H₉NF₄", "bonded_neighbours_Å": {"Hf1": "F3 1.91, F2 1.91, F5 1.91, F4 1.91, N6 2.41"}, "bader_charges_e": {"Hf1": 2.78, "F2": -0.72, "F3": -0.72, "F4": -0.72, "F5": -0.72, "N6": -1.1}, "homo_lumo_gap_eV": {"r²SCAN+rVV10": 6.88, "HSE06-D3(BJ)": 7.53}, "positions_Å": "Hf1 9.64 8.14 7.87; F2 8.21 9.13 7.09; F3 10.92 8.30 6.47; F4 9.48 6.23 7.91; F5 10.63 8.97 9.28; N6 8.02 7.93 9.65; C7 8.59 7.14 10.75; C8 6.81 7.25 9.13; C9 7.65 9.27 10.14; H10 7.87 7.03 11.56; H11 8.86 6.15 10.38; H12 9.48 7.64 11.12; H13 6.06 7.15 9.92; H14 6.39 7.84 8.32; H15 7.08 6.27 8.76; H16 6.91 9.20 10.95; H17 7.23 9.85 9.32; H18 8.55 9.77 10.52"}, {"state": "HfF₄", "formula": "HfF₄", "bonded_neighbours_Å": {"Hf1": "F5 1.89, F2 1.89, F4 1.89, F3 1.89"}, "bader_charges_e": {"Hf1": 2.78, "F5": -0.69}}]}, "run_times": ["r²SCAN+rVV10 relaxation in our DFT code, with the learned potential PET-MAD choosing the steps, 35 runs (127 to 145 atoms): 49 to 303 s each on 16 vCPUs (AMD EPYC, AMD EPYC 9755, Intel Xeon).", "r²SCAN+rVV10 single point in our DFT code, with a search for lower electronic states, 35 runs (127 to 145 atoms): 107 to 559 s each on 16 vCPUs (AMD EPYC, AMD EPYC 9755, Intel Xeon, Intel Xeon 6975P-C).", "search for low forms with the learned potential PET-MAD and D3(BJ), 9 runs (127 to 145 atoms): 700 to 7,821 s each on 16 vCPUs (AMD EPYC, Intel Xeon).", "search for low forms with the learned potential PET-MAD and D3(BJ), 2 runs (132 atoms): 2,645 to 3,143 s each on 32 vCPUs (AMD EPYC).", "rev-vdW-DF2 single point in our DFT code, with a search for lower electronic states, 4 runs (127 to 145 atoms): 71 to 145 s each on 16 vCPUs (AMD EPYC, AMD EPYC 9755, Intel Xeon).", "RPBE single point in our DFT code, with a search for lower electronic states, 4 runs (127 to 145 atoms): 51 to 153 s each on 16 vCPUs (AMD EPYC, AMD EPYC 9755, Intel Xeon).", "HSE06-D3(BJ) single point in our DFT code, with a search for lower electronic states, 4 runs (127 to 145 atoms): 23 to 26 s each on one H100.", "ωB97M-V single point in our DFT code, with a search for lower electronic states, 4 runs (127 to 145 atoms): 56 to 69 s each on one H100.", "search for a molecule's low forms with the learned potential OrbMol-v2, 3 runs (5 to 18 atoms): 15 to 55 s each on 8 vCPUs (AMD EPYC, Intel Xeon).", "r²SCAN+rVV10 relaxation of a molecule in our DFT code, with the learned potential OrbMol-v2 choosing the steps, 3 runs (5 to 18 atoms): 21 to 36 s each on 16 vCPUs (AMD EPYC, Intel Xeon).", "r²SCAN+rVV10 single point of a molecule in our DFT code, with a search for lower electronic states, 2 runs (5 to 13 atoms): 40 to 57 s each on 8 vCPUs (AMD EPYC).", "rev-vdW-DF2 single point of a molecule in our DFT code, with a search for lower electronic states, 2 runs (5 to 13 atoms): 22 s each on 8 vCPUs (AMD EPYC).", "RPBE single point of a molecule in our DFT code, with a search for lower electronic states, 2 runs (5 to 13 atoms): 11 s each on 8 vCPUs (AMD EPYC).", "HSE06-D3(BJ) single point of a molecule in our DFT code, with a search for lower electronic states (13 atoms): 30 s on 8 vCPUs (AMD EPYC).", "ωB97M-V single point of a molecule in our DFT code, with a search for lower electronic states (13 atoms): 89 s on 8 vCPUs (AMD EPYC).", "r²SCAN+rVV10 single point of a molecule in our DFT code, with a search for lower electronic states (18 atoms): 149 s on 16 vCPUs (Intel Xeon).", "rev-vdW-DF2 single point of a molecule in our DFT code, with a search for lower electronic states (18 atoms): 31 s on 16 vCPUs (AMD EPYC).", "RPBE single point of a molecule in our DFT code, with a search for lower electronic states (18 atoms): 42 s on 16 vCPUs (Intel Xeon).", "HSE06-D3(BJ) single point of a molecule in our DFT code, with a search for lower electronic states (18 atoms): 79 s on 16 vCPUs (Intel Xeon).", "ωB97M-V single point of a molecule in our DFT code, with a search for lower electronic states (18 atoms): 264 s on 16 vCPUs (Intel Xeon).", "HSE06-D3(BJ) single point of a molecule in our DFT code, with a search for lower electronic states (5 atoms): 11 s on one H200.", "ωB97M-V single point of a molecule in our DFT code, with a search for lower electronic states (5 atoms): 17 s on one H100."]}